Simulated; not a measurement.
{"formula": "Ba2PdF6", "space_group": "Cmce", "property": "infrared spectrum", "method": {"name": "r²SCAN, from the harmonic vibrations at Γ and the Born charges", "program": "dft", "known_error": "In our tests of r²SCAN on 200 measured infrared and Raman lines of 41 crystals, half of the frequencies were within 1.6% and nine in ten within 7%, soft ones worst, but no intensity was compared with a measurement."}, "notes": ["By symmetry, the optical modes are 5Ag + 7B1g + 6B2g + 6B3g, seen in Raman spectra alone; 8B1u + 7B2u + 6B3u, seen in infrared spectra alone; and 6Au, seen in neither.", "The lines are at their harmonic, transverse frequencies. Stability away from Γ wasn't calculated. Intensities are areas, averaged over directions and for a mole of the formula as it's written. A relative one has the largest as 100, and is null where symmetry forbids the line. Brackets give the direction of the field that is absorbed. Only the main shares of the kinetic energy are given. A line with no motion named may still stretch bonds.", "The remaining notes are on the crystal's structure and ground state.", "In our tests on compounds of Rh, Ir, Pd, Pt or Au with oxygen or a halogen, the gap in r²SCAN was typically 30 to 50% narrower than HSE06's, which may itself be too wide."], "structure": {"cell": {"a": 17.09, "b": 6.199, "c": 6.193}, "sites": [["Ba", "8d", 0.3396, 0, 0], ["Pd", "4a", 0, 0, 0], ["F", "8e", 0.25, 0.244, 0.25], ["F", "16g", 0.0825, 0.1581, 0.8416]], "relaxed_in": "r²SCAN", "starting_structure": "a measured one from the Crystallography Open Database"}, "values": {"infrared_active_lines": 21, "strongest_line_cm-1": 268, "its_intensity_km_per_mol": 341, "total_intensity_km_per_mol": 1888, "highest_polar_longitudinal_frequency_cm-1": 563, "lines": [{"frequency_cm-1": 46, "symmetry": "B1g", "relative_intensity": null, "raman_active": true, "kinetic_energy": "F 94%", "motion": "turns PdF₄ groups"}, {"frequency_cm-1": 52, "symmetry": "B2g", "relative_intensity": null, "raman_active": true, "kinetic_energy": "F 98%", "motion": "turns PdF₄ groups"}, {"frequency_cm-1": 62, "symmetry": "B1u (∥ c)", "relative_intensity": 3, "raman_active": false, "kinetic_energy": "Pd 45%, F 36%, Ba 19%", "motion": "shifts PdF₄ groups"}, {"frequency_cm-1": 65, "symmetry": "B2u (∥ b)", "relative_intensity": 5, "raman_active": false, "kinetic_energy": "Pd 46%, F 39%", "motion": "shifts PdF₄ groups"}, {"frequency_cm-1": 74, "symmetry": "B1g", "relative_intensity": null, "raman_active": true, "kinetic_energy": "Ba 82%, F 18%"}, {"frequency_cm-1": 75, "symmetry": "B2g", "relative_intensity": null, "raman_active": true, "kinetic_energy": "Ba 85%, F 15%"}, {"frequency_cm-1": 79, "symmetry": "Au", "relative_intensity": null, "raman_active": false, "kinetic_energy": "Ba 91%"}, {"frequency_cm-1": 80, "symmetry": "B3g", "relative_intensity": null, "raman_active": true, "kinetic_energy": "Ba 93%"}, {"frequency_cm-1": 97, "symmetry": "Au", "relative_intensity": null, "raman_active": false, "kinetic_energy": "Pd 56%, F 39%", "motion": "shifts PdF₄ groups"}, {"frequency_cm-1": 101, "symmetry": "B1u (∥ c)", "relative_intensity": 5, "raman_active": false, "kinetic_energy": "Ba 49%, Pd 38%"}, {"frequency_cm-1": 106, "symmetry": "B2u (∥ b)", "relative_intensity": 4, "raman_active": false, "kinetic_energy": "Pd 67%, Ba 21%", "motion": "shifts PdF₄ groups"}, {"frequency_cm-1": 111, "symmetry": "B1g", "relative_intensity": null, "raman_active": true, "kinetic_energy": "Ba 95%"}, {"frequency_cm-1": 118, "symmetry": "B1u (∥ c)", "relative_intensity": 0, "raman_active": false, "kinetic_energy": "Ba 56%, Pd 36%"}, {"frequency_cm-1": 118, "symmetry": "B3u (∥ a)", "relative_intensity": 32, "raman_active": false, "kinetic_energy": "Ba 39%, Pd 34%, F 27%", "motion": "shifts PdF₄ groups"}, {"frequency_cm-1": 135, "symmetry": "Ag", "relative_intensity": null, "raman_active": true, "kinetic_energy": "Ba 91%"}, {"frequency_cm-1": 142, "symmetry": "B2g", "relative_intensity": null, "raman_active": true, "kinetic_energy": "Ba 98%"}, {"frequency_cm-1": 143, "symmetry": "B2u (∥ b)", "relative_intensity": 0, "raman_active": false, "kinetic_energy": "Ba 89%"}, {"frequency_cm-1": 165, "symmetry": "Ag", "relative_intensity": null, "raman_active": true, "kinetic_energy": "F 100%"}, {"frequency_cm-1": 166, "symmetry": "B3u (∥ a)", "relative_intensity": 2, "raman_active": false, "kinetic_energy": "F 100%"}, {"frequency_cm-1": 177, "symmetry": "B1u (∥ c)", "relative_intensity": 53, "raman_active": false, "kinetic_energy": "F 89%"}, {"frequency_cm-1": 178, "symmetry": "Ag", "relative_intensity": null, "raman_active": true, "kinetic_energy": "F 100%", "motion": "turns PdF₄ groups"}, {"frequency_cm-1": 189, "symmetry": "B2u (∥ b)", "relative_intensity": 75, "raman_active": false, "kinetic_energy": "F 84%, Ba 16%"}, {"frequency_cm-1": 193, "symmetry": "B1g", "relative_intensity": null, "raman_active": true, "kinetic_energy": "F 87%", "motion": "turns PdF₄ groups"}, {"frequency_cm-1": 193, "symmetry": "B2g", "relative_intensity": null, "raman_active": true, "kinetic_energy": "F 86%", "motion": "turns PdF₄ groups"}, {"frequency_cm-1": 197, "symmetry": "B3g", "relative_intensity": null, "raman_active": true, "kinetic_energy": "F 96%", "motion": "bends PdF₄ groups"}, {"frequency_cm-1": 199, "symmetry": "B3g", "relative_intensity": null, "raman_active": true, "kinetic_energy": "F 99%"}, {"frequency_cm-1": 204, "symmetry": "B1g", "relative_intensity": null, "raman_active": true, "kinetic_energy": "F 98%"}, {"frequency_cm-1": 207, "symmetry": "Ag", "relative_intensity": null, "raman_active": true, "kinetic_energy": "F 92%", "motion": "bends PdF₄ groups"}, {"frequency_cm-1": 210, "symmetry": "B1u (∥ c)", "relative_intensity": 14, "raman_active": false, "kinetic_energy": "F 90%"}, {"frequency_cm-1": 213, "symmetry": "B3g", "relative_intensity": null, "raman_active": true, "kinetic_energy": "F 98%"}, {"frequency_cm-1": 221, "symmetry": "B3u (∥ a)", "relative_intensity": 2, "raman_active": false, "kinetic_energy": "F 85%, Pd 15%", "motion": "bends PdF₄ groups"}, {"frequency_cm-1": 223, "symmetry": "B2u (∥ b)", "relative_intensity": 2, "raman_active": false, "kinetic_energy": "F 81%, Pd 18%", "motion": "bends PdF₄ groups"}, {"frequency_cm-1": 228, "symmetry": "Au", "relative_intensity": null, "raman_active": false, "kinetic_energy": "F 86%", "motion": "bends PdF₄ groups"}, {"frequency_cm-1": 231, "symmetry": "B3u (∥ a)", "relative_intensity": 0, "raman_active": false, "kinetic_energy": "F 100%", "motion": "bends PdF₄ groups"}, {"frequency_cm-1": 233, "symmetry": "B1u (∥ c)", "relative_intensity": 10, "raman_active": false, "kinetic_energy": "F 86%", "motion": "bends PdF₄ groups"}, {"frequency_cm-1": 240, "symmetry": "B2g", "relative_intensity": null, "raman_active": true, "kinetic_energy": "F 99%"}, {"frequency_cm-1": 241, "symmetry": "Au", "relative_intensity": null, "raman_active": false, "kinetic_energy": "F 96%", "motion": "bends PdF₄ groups"}, {"frequency_cm-1": 246, "symmetry": "B1g", "relative_intensity": null, "raman_active": true, "kinetic_energy": "F 99%"}, {"frequency_cm-1": 260, "symmetry": "B2u (∥ b)", "relative_intensity": 30, "raman_active": false, "kinetic_energy": "F 83%", "motion": "bends PdF₄ groups"}, {"frequency_cm-1": 260, "symmetry": "B1u (∥ c)", "relative_intensity": 29, "raman_active": false, "kinetic_energy": "F 84%", "motion": "bends PdF₄ groups"}, {"frequency_cm-1": 268, "symmetry": "B3u (∥ a)", "relative_intensity": 100, "raman_active": false, "kinetic_energy": "F 91%"}, {"frequency_cm-1": 296, "symmetry": "B3g", "relative_intensity": null, "raman_active": true, "kinetic_energy": "F 100%"}, {"frequency_cm-1": 301, "symmetry": "Au", "relative_intensity": null, "raman_active": false, "kinetic_energy": "F 100%"}, {"frequency_cm-1": 434, "symmetry": "B2g", "relative_intensity": null, "raman_active": true, "kinetic_energy": "F 100%", "motion": "stretches Pd–F antisymmetrically"}, {"frequency_cm-1": 435, "symmetry": "B1g", "relative_intensity": null, "raman_active": true, "kinetic_energy": "F 100%", "motion": "stretches Pd–F antisymmetrically"}, {"frequency_cm-1": 494, "symmetry": "Au", "relative_intensity": null, "raman_active": false, "kinetic_energy": "F 73%, Pd 27%", "motion": "stretches Pd–F antisymmetrically"}, {"frequency_cm-1": 495, "symmetry": "B1u (∥ c)", "relative_intensity": 54, "raman_active": false, "kinetic_energy": "F 72%, Pd 28%", "motion": "stretches Pd–F antisymmetrically"}, {"frequency_cm-1": 495, "symmetry": "B2u (∥ b)", "relative_intensity": 54, "raman_active": false, "kinetic_energy": "F 72%, Pd 28%", "motion": "stretches Pd–F antisymmetrically"}, {"frequency_cm-1": 505, "symmetry": "B3g", "relative_intensity": null, "raman_active": true, "kinetic_energy": "F 100%", "motion": "stretches Pd–F symmetrically"}, {"frequency_cm-1": 509, "symmetry": "Ag", "relative_intensity": null, "raman_active": true, "kinetic_energy": "F 99%", "motion": "stretches Pd–F symmetrically"}, {"frequency_cm-1": 525, "symmetry": "B3u (∥ a)", "relative_intensity": 78, "raman_active": false, "kinetic_energy": "F 74%, Pd 26%", "motion": "stretches Pd–F antisymmetrically"}]}, "ground_state": {"method": "r²SCAN", "program": "dft", "energy_above_hull_meV_per_atom": 0, "magnetic_order": "none"}, "notes_on_the_results": {"notes": ["The Born charges, as means over directions and each element's atoms, are 2.71 for Ba, 1.67 for Pd and −1.18 for F."]}, "run_times": {"this_property": ["r²SCAN DFPT Γ-point phonons, permittivity and Born charges with their ground state (18 atoms, 75 k-points, 75-point k-mesh for the density and further k-points of its own for the field's response): 54 s on 16 vCPUs (AMD EPYC)."]}}